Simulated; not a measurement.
{"subject": "a clean grain boundary", "material": "Al (fcc)", "boundary": "Σ51 (117)[1-10] symmetric tilt boundary", "method": "Plane-wave PAW DFT in our DFT code, at 0 K, without vibrations or spin–orbit coupling. The cell is a periodic bicrystal of 48 atoms, with two equivalent boundaries about 14 Å apart. r²SCAN relaxed its atoms (to 0.01 eV/Å, from a shaken start in place of the program's test for saddles) and its third vector, with the other two held at r²SCAN's bulk lattice. The boundary's energy is the bicrystal's excess over the perfect crystal, on the same k-points in the plane. The work of separation is the energy to part one boundary into two faces in the same repeat, so it has no plastic work and no larger reconstruction. The faces are as the cut leaves them, and may keep part of the boundary. r²SCAN relaxed the faces on a coarser mesh, and their energy is on the bicrystal's. The values in PBEsol and RPBE are single points on r²SCAN's structures, scaled evenly to each method's own bulk volume. The bicrystal's mesh has 198 k-points, a Gaussian smearing of 0.15 eV is extrapolated to none, and the smooth cutoff's middle is 450 eV in r²SCAN, 450 eV in PBEsol and 450 eV in RPBE. The search for lower electronic states was on for these energies.", "search": "Potentials only proposed the structures. 1,782 trials, many with annealing, varied the grains' slide and the boundary's number of atoms, in repeats of up to 2 coincidence cells. Most ran on the learned potential NEP89, and the learned potential PET-MAD ranked the best. The first two searches, which were independent, ended on the same energy. r²SCAN relaxed 3 candidates, and this is the lowest that ended soundly, or the simplest within 0.003 J/m² plus 0.7% of it. The cut is the weakest that the potential found among 24 flat and wavy ones, with the two weakest compared in r²SCAN.", "lab_check": "This sort missed its lab check, of clean boundaries in metals. The median of three of our higher-energy boundaries stood for a polycrystal. The energies were measured hot, and ours are at 0 K. Works of separation are unchecked.", "our_tests": "These are of samples from all our crystals. Of 62 boundaries searched again, about three times as long and from other seeds, 4 fell by 3 to 5% in energy and no other by over 1%. In 30, grains 1.7 times as thick changed the energy by 1.3% on average (at most 6.5%), and the excess volume by 0.03 Å (10% of its mean). Relaxing 13 again, with no symmetry and the program's own tolerances and test for saddles, left 12 within 0.5%, while one grain of the other transformed. On six, VASP's r²SCAN was within 3% of our DFT code's in the work of separation, and in the energy within 4%, or 0.003 J/m² for a twin of 0.02.", "geometry": {"relation": "The upper grain is the lower one turned by 180° about the boundary's normal.", "disorientation_deg": 22.8, "lower_grain's_directions": {"x": "[1-10]", "y": "[77-2]"}, "r²SCAN_lattice_constants_A": [3.995, 3.995, 3.995], "in_series": ["symmetric tilt about [1-10], at 22.8° (the tilt angle, which is 0° on (001))"]}, "boundary_energy_J_m2": {"r²SCAN": 0.605, "PBEsol": 0.502, "RPBE": 0.45}, "work_of_separation_J_m2": {"r²SCAN": 1.73, "PBEsol": 1.85, "RPBE": 1.41}, "agreement": "The methods agree on the sign of the boundary's energy, and span 26% of r²SCAN's value. The methods agree on the sign of the work of separation, and span 25% of r²SCAN's value.", "r²SCAN_plain_faces": {"about": "r²SCAN relaxed the perfect crystal's slab, 14 Å thick or more and in its smallest repeat, at the flat cut on this plane that the potential found weakest. Where the grains' planes differ, it's the mean of their two slabs. The work to those faces is the work of that cleaving less the boundary's energy.", "work_of_cleaving_the_perfect_crystal_J_m2": 2.24, "work_of_separation_to_those_faces_J_m2": 1.63}, "r²SCAN_form": {"about": "A bond joins atoms within 3.41 Å. An atom is disturbed if its nearest shells, of twelve or more atoms, lie, as a root mean square, over a tenth of the shortest bond from their places in either grain. A hole's radius is the distance from its middle to the nearest nucleus. Counts are for one boundary.", "excess_volume_A3_per_A2": 0.32, "repeat_in_coincidence_cells": 1, "repeat's_area_A2": 28.5, "the_boundary's_plane_is": "a mirror", "disturbed_atoms_per_nm2": 31.6, "net_bonds_missing_per_nm2": 7.0, "bonds_cut_in_separation_per_nm2": 45.6, "shortest_distances_A": {"bicrystal": {"Al–Al": 2.68}, "bulk": {"Al–Al": 2.82}}, "roomiest_hole's_radius_A": {"bicrystal": 2.2, "bulk": 2.0}}, "r²SCAN_sites": {"about": "The 8 most disturbed of the boundary's unlike sites, and then the bulk's.", "columns": ["element", "height_over_the_boundary_A", "in_each_repeat", "bonds", "shortest_bond_A", "mean_bond_A", "voronoi_volume_A3"], "rows": [["Al", 0.0, 1, 12, 2.82, 3.0, 19.5], ["Al", 0.0, 1, 11, 2.68, 2.76, 15.3], ["Al", 1.34, 2, 12, 2.68, 2.85, 16.1], ["Al", 0.0, 1, 13, 2.82, 2.94, 17.3], ["Al", 2.29, 2, 11, 2.7, 2.85, 17.0], ["Al", 2.97, 2, 11, 2.68, 2.81, 16.4], ["Al", 1.92, 2, 12, 2.68, 2.84, 16.0], ["Al", 3.48, 2, 12, 2.82, 2.85, 16.3], ["Al", "bulk", null, 12, 2.82, 2.82, 15.9]]}, "r²SCAN_other_forms": [{"repeat_in_coincidence_cells": 1, "boundary_energy_J_m2": 0.619, "excess_volume_A3_per_A2": 0.27}, {"repeat_in_coincidence_cells": 1, "boundary_energy_J_m2": 0.621, "excess_volume_A3_per_A2": 0.34}], "r²SCAN_structure": {"about": "The relaxed bicrystal, in Cartesian Å. One boundary lies at z = 13.74, and the other at about 0.", "cell": [[2.825, 0.0, 0.0], [1.412, 10.086, 0.0], [0.0, 0.0, 27.49]], "atoms": ["Al 1.41 10.05 0.00", "Al 2.82 7.29 0.00", "Al 2.82 4.25 0.00", "Al 1.41 2.30 1.34", "Al 1.41 5.47 1.92", "Al 1.41 8.18 2.29", "Al 2.82 0.70 2.97", "Al 2.82 3.57 3.48", "Al 2.82 6.38 4.09", "Al 2.82 9.08 4.64", "Al 1.41 1.77 5.17", "Al 1.41 4.55 5.74", "Al 1.41 7.32 6.34", "Al 0.00 0.00 6.87", "Al 2.82 2.77 7.40", "Al 2.82 5.53 8.01", "Al 2.82 8.31 8.57", "Al 1.41 1.01 9.11", "Al 1.41 3.70 9.65", "Al 1.41 6.52 10.27", "Al 1.41 9.38 10.78", "Al 2.82 1.91 11.46", "Al 2.82 4.62 11.83", "Al 2.82 7.78 12.40", "Al 2.82 0.04 13.74", "Al 1.41 2.80 13.74", "Al 1.41 5.84 13.74", "Al 2.82 7.78 15.09", "Al 2.82 4.62 15.66", "Al 2.82 1.91 16.03", "Al 1.41 9.38 16.71", "Al 1.41 6.52 17.22", "Al 1.41 3.70 17.84", "Al 1.41 1.01 18.38", "Al 2.82 8.31 18.92", "Al 2.82 5.53 19.48", "Al 2.82 2.77 20.09", "Al 0.00 0.00 20.62", "Al 1.41 7.32 21.15", "Al 1.41 4.55 21.75", "Al 1.41 1.77 22.32", "Al 2.82 9.08 22.85", "Al 2.82 6.38 23.40", "Al 2.82 3.57 24.01", "Al 2.82 0.70 24.52", "Al 1.41 8.18 25.20", "Al 1.41 5.47 25.57", "Al 1.41 2.30 26.15"]}, "run_times": ["search for the boundary's low forms, on the learned potential NEP89 (in LAMMPS) and the learned potential PET-MAD, 2 runs: 270 to 381 s each on 16 vCPUs (AMD EPYC, Intel Xeon).", "r²SCAN relaxation of the bulk, in our DFT code (1 atoms): 8 s on 16 vCPUs (AMD EPYC).", "r²SCAN relaxation of one form of the boundary, with single points of it and of the perfect crystal, in our DFT code, 3 runs (48 atoms): 76 to 193 s each on 16 vCPUs (AMD EPYC, Intel Xeon).", "r²SCAN single points of the bicrystal and the perfect crystal, in our DFT code, 3 runs (24 to 25 atoms): 178 to 448 s each on 16 vCPUs (AMD EPYC, Intel Xeon).", "search for the weakest cut, on the learned potential PET-MAD (48 atoms): 28 s on 16 vCPUs (AMD EPYC).", "r²SCAN relaxation and single point of the cleaved cell, in our DFT code, 3 runs (26 to 48 atoms): 81 to 323 s each on 16 vCPUs (AMD EPYC, Intel Xeon).", "PBEsol relaxation of the bulk, in our DFT code (1 atoms): 8 s on 16 vCPUs (AMD EPYC).", "PBEsol single points of the bicrystal and the perfect crystal, in our DFT code (25 atoms): 225 s on 16 vCPUs (Intel Xeon 6975P-C).", "PBEsol single point of the cleaved cell, in our DFT code (48 atoms): 333 s on 16 vCPUs (Intel Xeon).", "RPBE relaxation of the bulk, in our DFT code (1 atoms): 9 s on 16 vCPUs (AMD EPYC).", "RPBE single points of the bicrystal and the perfect crystal, in our DFT code (25 atoms): 304 s on 16 vCPUs (Intel Xeon).", "RPBE single point of the cleaved cell, in our DFT code (48 atoms): 184 s on 16 vCPUs (Intel Xeon).", "search for the perfect crystal's weakest flat cut, on the learned potential PET-MAD (26 atoms): 18 s on 8 vCPUs (AMD EPYC)."]}